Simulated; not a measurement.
{"formula": "Ca3Y2ScSe6", "space_group": "C2/m", "property": "Bader charges", "method": {"name": "r²SCAN, with Bader's analysis of the density", "program": "our DFT code", "known_error": "In our tests on over 100 crystals, our DFT code's and VASP's mean charges of an element differed by 0.01 e in the median, and by about 0.3 e at most, in perchlorates, where our DFT code's match a calculation with all the electrons."}, "notes": ["A Bader charge is not an oxidation state: in a salt it's usually smaller, and in an alloy it also counts how the atoms share the space.", "Our own script averages the atoms' charges, and gives any maximum of the density on a bond between two like atoms of a non-metal or metalloid to those atoms.", "Electrons between the atoms, as in an electride, count as an atom's unless the density has a maximum there."], "values": {"mean_charges_e": {"Ca": 1.43, "Y": 1.77, "Sc": 1.62, "Se": -1.57}, "mean_basin_volumes_Å3": {"Ca": 13.7, "Y": 16.0, "Sc": 12.4, "Se": 34.1}}, "structure": {"cell": {"a": 17.895, "b": 4.064, "c": 8.224, "beta": 104.28}, "sites": [["Ca", "2a", 0, 0, 0], ["Ca", "4i", 0.3327, 0, 0.6657], ["Y", "4i", 0.335, 0, 0.1693], ["Sc", "2c", 0, 0, 0.5], ["Se", "4i", 0.1621, 0, 0.5826], ["Se", "4i", 0.1677, 0, 0.0814], ["Se", "4i", 0.4999, 0, 0.7375]], "relaxed_in": "r²SCAN", "starting_structure": "a calculated one from the Alexandria database"}, "ground_state": {"method": "r²SCAN", "program": "our DFT code", "energy_above_hull_meV_per_atom": 33, "magnetic_order": "none"}, "run_times": {"this_property": ["Our DFT code, r²SCAN single point with Bader charges (12 atoms, 288 k-points): 15 s on 16 vCPUs (AMD EPYC)."]}}